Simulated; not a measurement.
{"series": "F on Se in 2H-MoSe₂", "what_changes": "the dopant's concentration, and with it the shape of its ordered array", "about": "These values are gathered from the members' own records, and the series may have further members that aren't given here. A pair of members is compared in the methods that have both. The methods disagree on it if two put it in opposite orders, each by more than any stated margin, and it's otherwise too close to tell if one is within that margin. Signs are counted likewise. A percentage is null where the mean size is within the margin. Agreement between methods doesn't show that they're right.", "quantities": [{"quantity": "free electrons for each dopant, with holes negative", "methods_and_checks": ["Plane-wave PAW calculations in VASP 6.6.1 (our patched build) of ordered supercells with the undoped lattice, on r²SCAN's structures (with rVV10 in a layered host), with no spin–orbit coupling. Our own script unfolds their bands onto the host's."], "members": [{"member": "1% of the Se sites (3.2×10²⁰ cm⁻³)", "note": "It lowers its site's symmetry to the point group m. Another site or form lies close, and the other methods might prefer it. In r²SCAN, TASK and LAK it has a moment. In r²SCAN, TASK and LAK other states lie between the host's edges, so the cell's own gap is narrower.", "r²SCAN": 0.0, "TASK": 0.0, "LAK": 0.0}, {"member": "2.08% of the Se sites (6.7×10²⁰ cm⁻³)", "note": "It lowers its site's symmetry to the point group m. Another site or form lies close, and the other methods might prefer it. In r²SCAN, TASK and LAK it has a moment. In r²SCAN, TASK and LAK other states lie between the host's edges, so the cell's own gap is narrower.", "r²SCAN": 0.0, "TASK": 0.0, "LAK": 0.0}, {"member": "6.25% of the Se sites (2.0×10²¹ cm⁻³)", "note": "It lowers its site's symmetry to the point group m. Another site or form lies close, and the other methods might prefer it. In HSE06, r²SCAN, TASK and LAK it has a moment. In HSE06 a band edge isn't well defined. In r²SCAN, TASK and LAK other states lie between the host's edges, so the cell's own gap is narrower.", "HSE06": 0.0, "r²SCAN": 0.0, "TASK": 0.0, "LAK": 0.0}], "agreement": {"margin": 0.15, "all methods": {"on_each_member's_sign": {"agree": 0, "disagree": 0, "too_close_to_tell": 3}, "on_each_pair's_order": {"agree": 0, "disagree": 0, "too_close_to_tell": 3}}, "TASK against r²SCAN": {"on_each_member's_sign": {"agree": 0, "disagree": 0, "too_close_to_tell": 3}, "on_each_pair's_order": {"agree": 0, "disagree": 0, "too_close_to_tell": 3}, "mean_difference": 0.0, "mean_absolute_difference_as_percent_of_the_mean_size": null, "mean_absolute_difference_in_changes_between_members_as_percent_of_their_mean_size": null}, "LAK against r²SCAN": {"on_each_member's_sign": {"agree": 0, "disagree": 0, "too_close_to_tell": 3}, "on_each_pair's_order": {"agree": 0, "disagree": 0, "too_close_to_tell": 3}, "mean_difference": 0.0, "mean_absolute_difference_as_percent_of_the_mean_size": null, "mean_absolute_difference_in_changes_between_members_as_percent_of_their_mean_size": null}}}, {"quantity": "the gap between the cell's own filled and empty bands, at the undoped lattice, in eV", "methods_and_checks": ["Plane-wave PAW calculations in VASP 6.6.1 (our patched build) of ordered supercells with the undoped lattice, on r²SCAN's structures (with rVV10 in a layered host), with no spin–orbit coupling. Our own script unfolds their bands onto the host's. It's over the k-points that were run, and counts the dopant's own bands. It's negative where they overlap, and isn't given where the carriers are clearly free or a band is partly filled."], "members": [{"member": "1% of the Se sites (3.2×10²⁰ cm⁻³)", "note": "It lowers its site's symmetry to the point group m. Another site or form lies close, and the other methods might prefer it. In r²SCAN, TASK and LAK it has a moment. In r²SCAN, TASK and LAK other states lie between the host's edges, so the cell's own gap is narrower.", "r²SCAN": 0.661, "TASK": 0.77, "LAK": 0.796}, {"member": "2.08% of the Se sites (6.7×10²⁰ cm⁻³)", "note": "It lowers its site's symmetry to the point group m. Another site or form lies close, and the other methods might prefer it. In r²SCAN, TASK and LAK it has a moment. In r²SCAN, TASK and LAK other states lie between the host's edges, so the cell's own gap is narrower.", "r²SCAN": 0.613, "TASK": 0.668, "LAK": 0.742}, {"member": "6.25% of the Se sites (2.0×10²¹ cm⁻³)", "note": "It lowers its site's symmetry to the point group m. Another site or form lies close, and the other methods might prefer it. In HSE06, r²SCAN, TASK and LAK it has a moment. In HSE06 a band edge isn't well defined. In r²SCAN, TASK and LAK other states lie between the host's edges, so the cell's own gap is narrower.", "HSE06": 1.082, "r²SCAN": 0.478, "TASK": 0.535, "LAK": 0.597}], "agreement": {"margin": 0.01, "all methods": {"on_each_member's_sign": {"agree": 3, "disagree": 0}, "on_each_pair's_order": {"agree": 3, "disagree": 0}}, "TASK against r²SCAN": {"on_each_member's_sign": {"agree": 3, "disagree": 0}, "on_each_pair's_order": {"agree": 3, "disagree": 0}, "mean_difference": 0.0737, "mean_absolute_difference_as_percent_of_the_mean_size": 12.6, "mean_absolute_difference_in_changes_between_members_as_percent_of_their_mean_size": 29.5}, "LAK against r²SCAN": {"on_each_member's_sign": {"agree": 3, "disagree": 0}, "on_each_pair's_order": {"agree": 3, "disagree": 0}, "mean_difference": 0.128, "mean_absolute_difference_as_percent_of_the_mean_size": 21.9, "mean_absolute_difference_in_changes_between_members_as_percent_of_their_mean_size": 8.7}}}, {"quantity": "the change in the gap between the host's band edges, at the undoped lattice, in eV", "methods_and_checks": ["Plane-wave PAW calculations in VASP 6.6.1 (our patched build) of ordered supercells with the undoped lattice, on r²SCAN's structures (with rVV10 in a layered host), with no spin–orbit coupling. Our own script unfolds their bands onto the host's. None of these functionals has the carriers' dynamical screening, which narrows a real doped crystal's gap, and only the hybrid has part of their exchange. The gap's narrowing by carriers missed our check: for Si in β-Ga₂O₃ and Zn in GaAs, HSE06 gave only about 12% of that inferred from measurements, and the meta-GGAs about 5%. For 11 isovalent dopants in tetrahedral hosts and In₂O₃, HSE06's change of gap, with the lattice free, always had the measured sign, and a median error of 0.02 eV, or 18% (15 to 34% in the meta-GGAs). It missed our check on the differences between one host's dopants. The array's shape matters. For 147 dopants in two shapes of cell, scaled to one concentration, r²SCAN's change of gap differed by a median of 0.012 eV (28% of it), and for one in ten by over 0.04 eV, or more than its own size. The edges are the host's own, at Γ and at 0.54 of the way from Γ to K, and each is the mean of any states that the dopant splits, at one k-point of the cell. Its own states, a split-off one or another valley may lie further into the gap."], "members": [{"member": "1% of the Se sites (3.2×10²⁰ cm⁻³)", "note": "It lowers its site's symmetry to the point group m. Another site or form lies close, and the other methods might prefer it. In r²SCAN, TASK and LAK it has a moment. In r²SCAN, TASK and LAK other states lie between the host's edges, so the cell's own gap is narrower.", "r²SCAN": 0.003, "TASK": -0.001, "LAK": 0.002}, {"member": "2.08% of the Se sites (6.7×10²⁰ cm⁻³)", "note": "It lowers its site's symmetry to the point group m. Another site or form lies close, and the other methods might prefer it. In r²SCAN, TASK and LAK it has a moment. In r²SCAN, TASK and LAK other states lie between the host's edges, so the cell's own gap is narrower.", "r²SCAN": 0.006, "TASK": 0.021, "LAK": 0.006}, {"member": "6.25% of the Se sites (2.0×10²¹ cm⁻³)", "note": "It lowers its site's symmetry to the point group m. Another site or form lies close, and the other methods might prefer it. In HSE06, r²SCAN, TASK and LAK it has a moment. In HSE06 a band edge isn't well defined. In r²SCAN, TASK and LAK other states lie between the host's edges, so the cell's own gap is narrower.", "r²SCAN": 0.03, "TASK": 0.075, "LAK": 0.045}], "agreement": {"margin": 0.01, "all methods": {"on_each_member's_sign": {"agree": 1, "disagree": 0, "too_close_to_tell": 2}, "on_each_pair's_order": {"agree": 2, "disagree": 0, "too_close_to_tell": 1}}, "TASK against r²SCAN": {"on_each_member's_sign": {"agree": 1, "disagree": 0, "too_close_to_tell": 2}, "on_each_pair's_order": {"agree": 2, "disagree": 0, "too_close_to_tell": 1}, "mean_difference": 0.0187, "mean_absolute_difference_as_percent_of_the_mean_size": 164.1, "mean_absolute_difference_in_changes_between_members_as_percent_of_their_mean_size": 181.5}, "LAK against r²SCAN": {"on_each_member's_sign": {"agree": 1, "disagree": 0, "too_close_to_tell": 2}, "on_each_pair's_order": {"agree": 2, "disagree": 0, "too_close_to_tell": 1}, "mean_difference": 0.00467, "mean_absolute_difference_as_percent_of_the_mean_size": 41.0, "mean_absolute_difference_in_changes_between_members_as_percent_of_their_mean_size": 59.3}}}, {"quantity": "the change in the gap once the lattice is free, in eV", "methods_and_checks": ["Plane-wave PAW calculations in VASP 6.6.1 (our patched build) of ordered supercells with the undoped lattice, on r²SCAN's structures (with rVV10 in a layered host), with no spin–orbit coupling. Our own script unfolds their bands onto the host's. None of these functionals has the carriers' dynamical screening, which narrows a real doped crystal's gap, and only the hybrid has part of their exchange. The gap's narrowing by carriers missed our check: for Si in β-Ga₂O₃ and Zn in GaAs, HSE06 gave only about 12% of that inferred from measurements, and the meta-GGAs about 5%. For 11 isovalent dopants in tetrahedral hosts and In₂O₃, HSE06's change of gap, with the lattice free, always had the measured sign, and a median error of 0.02 eV, or 18% (15 to 34% in the meta-GGAs). It missed our check on the differences between one host's dopants. The array's shape matters. For 147 dopants in two shapes of cell, scaled to one concentration, r²SCAN's change of gap differed by a median of 0.012 eV (28% of it), and for one in ten by over 0.04 eV, or more than its own size. The edges are the host's own, at Γ and at 0.54 of the way from Γ to K, and each is the mean of any states that the dopant splits, at one k-point of the cell. Its own states, a split-off one or another valley may lie further into the gap. To that is added the undoped host's change of gap, in r²SCAN+rVV10, under the strain that would free the doped cell."], "members": [{"member": "1% of the Se sites (3.2×10²⁰ cm⁻³)", "note": "It lowers its site's symmetry to the point group m. Another site or form lies close, and the other methods might prefer it. In r²SCAN, TASK and LAK it has a moment. In r²SCAN, TASK and LAK other states lie between the host's edges, so the cell's own gap is narrower.", "r²SCAN": 0.004, "TASK": 0.001, "LAK": 0.003}, {"member": "2.08% of the Se sites (6.7×10²⁰ cm⁻³)", "note": "It lowers its site's symmetry to the point group m. Another site or form lies close, and the other methods might prefer it. In r²SCAN, TASK and LAK it has a moment. In r²SCAN, TASK and LAK other states lie between the host's edges, so the cell's own gap is narrower.", "r²SCAN": 0.008, "TASK": 0.022, "LAK": 0.008}, {"member": "6.25% of the Se sites (2.0×10²¹ cm⁻³)", "note": "It lowers its site's symmetry to the point group m. Another site or form lies close, and the other methods might prefer it. In HSE06, r²SCAN, TASK and LAK it has a moment. In HSE06 a band edge isn't well defined. In r²SCAN, TASK and LAK other states lie between the host's edges, so the cell's own gap is narrower.", "r²SCAN": 0.027, "TASK": 0.072, "LAK": 0.042}], "agreement": {"margin": 0.01, "all methods": {"on_each_member's_sign": {"agree": 1, "disagree": 0, "too_close_to_tell": 2}, "on_each_pair's_order": {"agree": 2, "disagree": 0, "too_close_to_tell": 1}}, "TASK against r²SCAN": {"on_each_member's_sign": {"agree": 1, "disagree": 0, "too_close_to_tell": 2}, "on_each_pair's_order": {"agree": 2, "disagree": 0, "too_close_to_tell": 1}, "mean_difference": 0.0187, "mean_absolute_difference_as_percent_of_the_mean_size": 159.0, "mean_absolute_difference_in_changes_between_members_as_percent_of_their_mean_size": 208.7}, "LAK against r²SCAN": {"on_each_member's_sign": {"agree": 1, "disagree": 0, "too_close_to_tell": 2}, "on_each_pair's_order": {"agree": 2, "disagree": 0, "too_close_to_tell": 1}, "mean_difference": 0.00467, "mean_absolute_difference_as_percent_of_the_mean_size": 41.0, "mean_absolute_difference_in_changes_between_members_as_percent_of_their_mean_size": 69.6}}}, {"quantity": "the lattice's mean linear strain over the dopants' density, in Å³", "methods_and_checks": ["r²SCAN+rVV10 in VASP 6.6.1 (our patched build): the stress of an ordered supercell, relaxed at the undoped lattice, over the host's stiffness. Against measured lattices, for 17 dopants in Si, Ge, diamond, GaAs, GaSb and two oxides, the median error in the strain over the dopants' density was 0.25 Å³, or 9%, with every sign right, which passed our check. In those oxides, Nb's in SrTiO₃ was 1% too large, and Sn's in In₂O₃ 37% too small. It has no layered host."], "members": [{"member": "1% of the Se sites (3.2×10²⁰ cm⁻³)", "note": "It lowers its site's symmetry to the point group m. Another site or form lies close, and the other methods might prefer it. In r²SCAN, TASK and LAK it has a moment. In r²SCAN, TASK and LAK other states lie between the host's edges, so the cell's own gap is narrower.", "r²SCAN+rVV10": -1.68}, {"member": "2.08% of the Se sites (6.7×10²⁰ cm⁻³)", "note": "It lowers its site's symmetry to the point group m. Another site or form lies close, and the other methods might prefer it. In r²SCAN, TASK and LAK it has a moment. In r²SCAN, TASK and LAK other states lie between the host's edges, so the cell's own gap is narrower.", "r²SCAN+rVV10": -1.74}, {"member": "6.25% of the Se sites (2.0×10²¹ cm⁻³)", "note": "It lowers its site's symmetry to the point group m. Another site or form lies close, and the other methods might prefer it. In HSE06, r²SCAN, TASK and LAK it has a moment. In HSE06 a band edge isn't well defined. In r²SCAN, TASK and LAK other states lie between the host's edges, so the cell's own gap is narrower.", "r²SCAN+rVV10": -1.79}]}, {"quantity": "the strain across c over the dopants' density, in Å³", "methods_and_checks": ["r²SCAN+rVV10 in VASP 6.6.1 (our patched build): the stress of an ordered supercell, relaxed at the undoped lattice, over the host's stiffness. Against measured lattices, for 17 dopants in Si, Ge, diamond, GaAs, GaSb and two oxides, the median error in the strain over the dopants' density was 0.25 Å³, or 9%, with every sign right, which passed our check. In those oxides, Nb's in SrTiO₃ was 1% too large, and Sn's in In₂O₃ 37% too small. It has no layered host."], "members": [{"member": "1% of the Se sites (3.2×10²⁰ cm⁻³)", "note": "It lowers its site's symmetry to the point group m. Another site or form lies close, and the other methods might prefer it. In r²SCAN, TASK and LAK it has a moment. In r²SCAN, TASK and LAK other states lie between the host's edges, so the cell's own gap is narrower.", "r²SCAN+rVV10": -2.5}, {"member": "2.08% of the Se sites (6.7×10²⁰ cm⁻³)", "note": "It lowers its site's symmetry to the point group m. Another site or form lies close, and the other methods might prefer it. In r²SCAN, TASK and LAK it has a moment. In r²SCAN, TASK and LAK other states lie between the host's edges, so the cell's own gap is narrower.", "r²SCAN+rVV10": -2.44}, {"member": "6.25% of the Se sites (2.0×10²¹ cm⁻³)", "note": "It lowers its site's symmetry to the point group m. Another site or form lies close, and the other methods might prefer it. In HSE06, r²SCAN, TASK and LAK it has a moment. In HSE06 a band edge isn't well defined. In r²SCAN, TASK and LAK other states lie between the host's edges, so the cell's own gap is narrower.", "r²SCAN+rVV10": -2.16}]}, {"quantity": "the strain along c over the dopants' density, in Å³", "methods_and_checks": ["r²SCAN+rVV10 in VASP 6.6.1 (our patched build): the stress of an ordered supercell, relaxed at the undoped lattice, over the host's stiffness. Against measured lattices, for 17 dopants in Si, Ge, diamond, GaAs, GaSb and two oxides, the median error in the strain over the dopants' density was 0.25 Å³, or 9%, with every sign right, which passed our check. In those oxides, Nb's in SrTiO₃ was 1% too large, and Sn's in In₂O₃ 37% too small. It has no layered host."], "members": [{"member": "1% of the Se sites (3.2×10²⁰ cm⁻³)", "note": "It lowers its site's symmetry to the point group m. Another site or form lies close, and the other methods might prefer it. In r²SCAN, TASK and LAK it has a moment. In r²SCAN, TASK and LAK other states lie between the host's edges, so the cell's own gap is narrower.", "r²SCAN+rVV10": -0.03}, {"member": "2.08% of the Se sites (6.7×10²⁰ cm⁻³)", "note": "It lowers its site's symmetry to the point group m. Another site or form lies close, and the other methods might prefer it. In r²SCAN, TASK and LAK it has a moment. In r²SCAN, TASK and LAK other states lie between the host's edges, so the cell's own gap is narrower.", "r²SCAN+rVV10": -0.34}, {"member": "6.25% of the Se sites (2.0×10²¹ cm⁻³)", "note": "It lowers its site's symmetry to the point group m. Another site or form lies close, and the other methods might prefer it. In HSE06, r²SCAN, TASK and LAK it has a moment. In HSE06 a band edge isn't well defined. In r²SCAN, TASK and LAK other states lie between the host's edges, so the cell's own gap is narrower.", "r²SCAN+rVV10": -1.05}]}]}